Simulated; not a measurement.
{"formula": "AgGe2BO6", "space_group": "C2/c", "property": "refractive index and optical absorption", "method": {"name": "r²SCAN by independent particles, moved to HSE06's gap, without excitons, local fields, phonons or spin–orbit coupling", "program": "dft", "known_error": "In our tests on 54 crystals with direct gaps over 1.2 eV, it missed the refractive index measured below the gap by 3% on average, while Abbe numbers were about a quarter too high, and absorption near the edge was often only half the measured."}, "notes": ["The onsets share the error of HSE06's gap. In our tests on 80 compounds of Cu or Ag, HSE06 missed the measured gap by 0.35 eV on average, and was usually too narrow.", "The remaining notes are on the crystal's structure and ground state.", "r²SCAN puts Cu's and Ag's filled d levels too high, so such a compound's gap is typically 0.8 to 1.5 eV too narrow, and can close."], "values": {"refractive_index_at_long_wavelengths": 1.74, "electronic_permittivity": 3.02, "refractive_index_at_589_nm": 1.76, "refractive_index_at_589_nm_by_polarisation": {"along b": 1.75, "at 3° from a": 1.75, "nearly perpendicular to the ab plane": 1.78}, "birefringence_at_long_wavelengths": 0.034, "birefringence_at_589_nm": 0.034, "abbe_number": 45, "onset_of_direct_absorption_at_1_per_μm_eV": 4.53, "onset_above_band_gap_eV": 0.96, "onset_of_direct_absorption_at_10_per_μm_eV": 5.94, "direct_absorption_at_589_nm_per_μm": 0, "efficiency_of_an_ideal_solar_cell_0.5_μm_thick_by_direct_absorption_percent": 0.1}, "structure": {"cell": {"a": 10.079, "b": 10.261, "c": 5.72, "beta": 121.53}, "sites": [["Ag", "4e", 0, 0.1352, 0.25], ["Ge", "8f", 0.1961, 0.4148, 0.0694], ["B", "4e", 0, 0.8028, 0.25], ["O", "8f", 0.0916, 0.2707, 0.0045], ["O", "8f", 0.1039, 0.111, 0.7063], ["O", "8f", 0.1477, 0.4788, 0.7518]], "relaxed_in": "r²SCAN", "starting_structure": "a calculated one from the Alexandria database"}, "ground_state": {"method": "r²SCAN", "program": "dft", "energy_above_hull_meV_per_atom": 60, "magnetic_order": "none"}, "notes_on_the_results": {"notes": ["Every transition is moved up by 1.32 eV, which makes the least direct gap 3.60 eV, as in HSE06. The band gap in HSE06 is 3.57 eV, and without phonons nothing is absorbed between the two.", "The transition across r²SCAN's least direct gap, at Γ, is forbidden or nearly so: its Kane energy 2|p|²/m is under 0.01 eV. The first transition at that point whose mean Kane energy is 1 eV or more lies 2.01 eV higher.", "Direct absorption that is under 1 per μm, but can still matter in a thick piece, begins at the least direct gap of 3.60 eV.", "Some polarisation reaches 1 per μm at 4.38 eV, and at 4.75 eV all of them do, a spread of 0.37 eV. The first polarisation lies at 25° from c and the last at 54° from a, 87° apart.", "Up to 11 eV, the mean ε₂, smoothed, has a peak of 2.0 at 7.8 eV."]}, "run_times": {"this_property": ["HSE06 single point with band energies (20 atoms, 36 k-points, bands at 5 k-points): 22 s on 16 vCPUs (AMD EPYC).", "r²SCAN single point with independent-particle optics, 2 runs (20 atoms, 75 k-points): 22 s (1 k-point for the optics, 28 empty bands) and 11 min (57 empty bands) on 4 vCPUs (AMD EPYC).", "Together these used 50 vCPU-minutes."]}}